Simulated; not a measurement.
{"subject": "Segregation of Sn to the coincidence interface of Mo(110) with two sheets of graphene", "series": ["Guests at the coincidence interface of Mo(110) with two sheets of graphene, in which the guest changes", "Sn at the interfaces of Mo (bcc), in which the other material or the faces that meet changes"], "method": "Plane-wave PAW r²SCAN+rVV10, at a cutoff of 450 eV, with no spin–orbit coupling, zero-point energy or entropy. The periodic cell has 184 sites and one guest for every 1.12 nm² of the interface, 10.4 Å from its images. Its size is fixed, and its second interface, whose atoms are held, is 13.3 Å away across the Mo. The learned potential PET-MAD proposed forms at the interface from 47 starts. r²SCAN+rVV10 relaxed 7 of those forms, mostly the likeliest to be lowest. The perfect crystal, in a cell of 128 sites, was searched likewise. The starts had the guest both on sites and in holes, and an atom that it replaces goes to the perfect crystal. A guest beside a vacancy wasn't tried, and a large one may lie lower there. Nor was it tried on the sites of the C or inside that, where it may lie lower. Relaxations ran to 0.015 eV/Å, looser than the program's default, on 4 k-points with a Gaussian smearing of 0.25 eV. Each energy is a single point on 28 k-points, at a smearing of 0.15 eV, with a search for lower electronic states, extrapolated to no smearing. In those the program solves a few k-points and interpolates to the rest, which isn't its default, and the search's trials take a coarser mesh. The other cells' meshes are about as dense. The other methods are such single points on r²SCAN+rVV10's lowest structures, scaled to their own volume of Mo: rev-vdW-DF2 (390 eV, lengths × 1.0015) and RPBE+D4 (390 eV, lengths × 0.9959). Neighbours are an element's atoms up to 1.25 times as far as its nearest. A segregation energy is a form's energy less that of the guest's lowest form in the perfect crystal, so a negative one means that the interface binds it. Whether the guest would dissolve or precipitate isn't tested.", "known_errors": "In our tests on 6 cases at interfaces, twice the area moved the lowest segregation energy by 0.04 eV on average (8% of the mean size, and at most 0.11 eV), and the change in the work of separation by 0.07 eV on average (8% of the mean size, and at most 0.18 eV). Harder searches on other potentials found a form over 0.05 eV lower, in the bulk or at the interface, in none of 20 random cases, and on the faces in 4 of 20. None of those tests had a compound wire or SiO2. ", "lab_check": "Too few measurements could be compared to pass or fail our segregation energies at interfaces. Against the only one, a loosely measured enthalpy at Al's interface with Al₂O₃, r²SCAN bound the guest too weakly, by 57% of the measured size.", "clean_interface": {"method": "r²SCAN+rVV10", "surface_cells_of_wire_and_partner": [16, 22], "angle_between_their_shortest_lattice_vectors_deg": 6.2, "wire_strain_percent": 0, "partner_principal_strains_percent": [-0.1, -2.6], "wire_thickness_A": 13.3, "partner_thickness_A": 5.9, "wire_atoms_in_a_full_layer": 16, "wire_atoms_added_at_the_interface": 0, "wires_outer_layers": [{"atoms": 16, "spacing_from_the_partners_first_layer_A": 2.43}], "pairs_across_the_interface": {"Mo-C": {"shortest_A": 2.25, "within_2.76_A": {"pairs_per_nm2": 33.1, "mean_A": 2.51}}}, "work_of_separation_J_m2": 0.99, "work_of_parting_one_layer_within_the_wire_J_m2": 6.68, "found_by": "learned potentials' searches over translations and the number of the wire's atoms, with the lowest forms relaxed in r²SCAN+rVV10. The orientation and termination were chosen, and the interface was kept sharp."}, "doubts": ["Some of these results are doubtful; see the notes after them."], "in_the_perfect_crystal": [{"form": "in place of Mo", "r²SCAN+rVV10": {"site_without_the_guest": {"neighbours": "14 Mo at a mean 2.90 Å", "Voronoi_volume_A3": 15.5}, "guest_to_neighbours_A": {"Mo": [2.79, 2.79, 2.79, 2.79, 2.8, 2.8, 2.8, 2.8, 3.13, 3.13, 3.13, 3.13, 3.13, 3.13]}, "guest_Voronoi_volume_A3": 16.4, "largest_move_of_the_host_A": 0.07, "guest_Bader_charge_e": -0.22, "guest_Hirshfeld_moment_muB": 0.0}, "rev-vdW-DF2": {"guest_Hirshfeld_moment_muB": 0.0}, "RPBE+D4": {"guest_Hirshfeld_moment_muB": 0.0}}], "at_the_interface": [{"form": "in place of Mo, 1.2 Å from the plane (the roomiest site)", "such_places_per_nm2": 0.89, "r²SCAN+rVV10": {"site_without_the_guest": {"neighbours": "10 Mo at a mean 2.86 Å and 10 C at a mean 3.43 Å", "Voronoi_volume_A3": 16.6}, "guest_to_neighbours_A": {"Mo": [2.78, 2.78, 2.81, 2.83, 2.84, 2.84, 3.13, 3.13, 3.15, 3.16], "C": [3.14, 3.15, 3.19, 3.19, 3.3, 3.33, 3.65, 3.65, 3.68, 3.72, 3.91]}, "guest_Voronoi_volume_A3": 18.0, "largest_move_of_the_host_A": 0.16, "guest_Bader_charge_e": -0.14, "guest_Hirshfeld_moment_muB": 0.0, "segregation_energy_eV": -1.61}, "rev-vdW-DF2": {"guest_Hirshfeld_moment_muB": 0.0}, "RPBE+D4": {"guest_Hirshfeld_moment_muB": 0.0}}, {"form": "in place of Mo, 1.2 Å from the plane", "such_places_per_nm2": 0.89, "r²SCAN+rVV10": {"site_without_the_guest": {"neighbours": "10 Mo at a mean 2.86 Å and 9 C at a mean 3.31 Å", "Voronoi_volume_A3": 16.4}, "guest_to_neighbours_A": {"Mo": [2.79, 2.79, 2.81, 2.82, 2.83, 2.84, 3.11, 3.13, 3.13, 3.16], "C": [3.11, 3.13, 3.17, 3.23, 3.27, 3.38, 3.58, 3.63, 3.69, 3.78, 3.85]}, "guest_Voronoi_volume_A3": 18.0, "largest_move_of_the_host_A": 0.26, "guest_Bader_charge_e": -0.14, "guest_Hirshfeld_moment_muB": 0.0, "segregation_energy_eV": -1.58}}, {"form": "in place of Mo, 1.2 Å from the plane", "such_places_per_nm2": 0.89, "r²SCAN+rVV10": {"site_without_the_guest": {"neighbours": "5 C at a mean 2.86 Å and 10 Mo at a mean 2.89 Å", "Voronoi_volume_A3": 15.6}, "guest_to_neighbours_A": {"Mo": [2.79, 2.79, 2.8, 2.81, 2.82, 2.83, 3.11, 3.11, 3.13, 3.16], "C": [3.04, 3.09, 3.12, 3.22, 3.32, 3.4, 3.49, 3.57, 3.66, 3.78]}, "guest_Voronoi_volume_A3": 17.7, "largest_move_of_the_host_A": 0.48, "guest_Bader_charge_e": -0.14, "guest_Hirshfeld_moment_muB": 0.0, "segregation_energy_eV": -1.35}}, {"form": "in place of Mo, 1.3 Å from the plane (the tightest site)", "such_places_per_nm2": 0.89, "r²SCAN+rVV10": {"site_without_the_guest": {"neighbours": "3 C at a mean 2.43 Å and 10 Mo at a mean 2.87 Å", "Voronoi_volume_A3": 14.2}, "guest_to_neighbours_A": {"Mo": [2.73, 2.73, 2.77, 2.79, 2.79, 2.8, 3.02, 3.09, 3.1, 3.11], "C": [2.79, 2.8, 3.06, 3.09, 3.27, 3.27, 3.32, 3.41]}, "guest_Voronoi_volume_A3": 16.4, "largest_move_of_the_host_A": 0.66, "guest_Bader_charge_e": -0.07, "guest_Hirshfeld_moment_muB": 0.0, "segregation_energy_eV": 0.21}}], "lowest_form": {"segregation_energy_eV": {"r²SCAN+rVV10": -1.61, "rev-vdW-DF2": -1.63, "RPBE+D4": -1.75}, "agreement": "The methods agree on the sign. In r²SCAN+rVV10, rev-vdW-DF2 and RPBE+D4 the interface binds the guest. They span 0.14 eV, or 8% of the largest."}, "cohesion": {"method": "The cell is parted between its two materials by 13 Å of vacuum, with a dipole correction, and relaxed. The change in the work of separation is the guest's energy on the faces less that in its lowest form at the interface (Rice and Wang's measure), so a positive one strengthens it and a negative one embrittles it. This is ideal brittle parting, with no plasticity, and it matters only as far as the guest gathers there. r²SCAN+rVV10 relaxed 5 of the potential's forms on the faces. The two materials stay joined at the cell's second interface.", "lab_check": "This sort missed its lab check, of the sign of a guest's effect on adhesion. With the guest in the lowest form that counted on either face, r²SCAN (in some cases r²SCAN+rVV10) had the right sign in 12 of 13 cases where it lowers a measured adhesion, and in 6 of 11 where it raises one (3 of 11 before we found values on oxides' faces unsound, and stopped counting them). With the guest kept on the wire's face those were 9 of 13 and 9 of 11. Most of the measurements are loose, and a bare face can be far more reactive than a real one.", "doubts": ["Some of these results are doubtful; see the notes after them."], "with_the_guest_on_the_face_of_the_wire": {"form": "in place of Mo, 0.5 Å beyond the outermost plane of the face of Mo", "r²SCAN+rVV10": {"site_without_the_guest": {"neighbours": "10 Mo at a mean 2.86 Å"}, "guest_off_that_site_A": 0.5, "guest_to_neighbours_A": {"Mo": [2.86, 2.86, 2.86, 2.87, 3.08, 3.08, 3.14, 3.14, 3.42, 3.42]}, "largest_move_of_the_host_A": 0.74, "guest_Bader_charge_e": -0.29, "guest_Hirshfeld_moment_muB": 0.0, "change_in_work_function_eV": 0.0, "segregation_energy_eV": -2.52}, "rev-vdW-DF2": {"guest_Hirshfeld_moment_muB": 0.0}, "RPBE+D4": {"guest_Hirshfeld_moment_muB": 0.0}, "change_in_work_of_separation_eV_per_guest": {"r²SCAN+rVV10": -0.9, "rev-vdW-DF2": -0.86, "RPBE+D4": -0.63}, "at_this_coverage": {"r²SCAN+rVV10": {"J_m2": -0.13, "percent_of_the_clean_work": -13.0}}, "agreement": "The methods agree on the sign. In r²SCAN+rVV10, rev-vdW-DF2 and RPBE+D4 it lowers the work of separation of the interface. They span 0.27 eV, or 30% of the largest."}, "with_the_guest_on_the_face_of_the_other_material": {"form": "added, 2.7 Å beyond the outermost plane of the face of C", "r²SCAN+rVV10": {"guest_to_neighbours_A": {"C": [2.67, 2.89, 3.16, 3.19]}, "largest_move_of_the_host_A": 0.15, "guest_Bader_charge_e": 0.16, "guest_Hirshfeld_moment_muB": 1.53, "change_in_work_function_eV": 0.08, "segregation_energy_eV": 2.35}, "rev-vdW-DF2": {"guest_Hirshfeld_moment_muB": 1.44}, "RPBE+D4": {"guest_Hirshfeld_moment_muB": 1.48}, "change_in_work_of_separation_eV_per_guest": {"r²SCAN+rVV10": 3.96, "rev-vdW-DF2": 3.63, "RPBE+D4": 3.86}, "at_this_coverage": {"r²SCAN+rVV10": {"J_m2": 0.57, "percent_of_the_clean_work": 57.3}}, "agreement": "The methods agree on the sign. In r²SCAN+rVV10, rev-vdW-DF2 and RPBE+D4 it raises the work of this parting, which isn't the easiest. They span 0.33 eV, or 8% of the largest."}, "notes_on_the_results": {"doubts": ["The host's moves on the faces count from a stored cell, which moves by up to 0.4 Å with no guest.", "In RPBE+D4, on the faces, the program questioned a state or an energy (dispersion_reference_change)."]}}, "structure": {"about": "The lowest form at the interface, relaxed in r²SCAN+rVV10, in Å, from the guest outwards. The interface is normal to z.", "cell": [[1.815, 10.267, 0.0], [-9.982, 5.133, 0.0], [1.536, -0.864, 19.158]], "atoms": "Sn 0.00 0.00 0.00; Mo 2.78 -0.01 -0.12; Mo -2.78 0.00 -0.13; Mo -0.94 2.64 -0.17; Mo 0.93 -2.67 -0.10; Mo 0.93 1.31 -2.34; Mo -0.92 -1.32 -2.34; Mo -1.83 -2.53 -0.11; Mo 1.81 2.56 -0.10; C -0.51 -1.19 2.86; Mo 1.79 -1.28 -2.26; C -1.48 -0.18 2.78; Mo -1.79 1.28 -2.27; C 0.88 -0.89 2.93; C 1.28 0.44 2.89; C 0.30 1.45 2.95; C -1.09 1.15 2.93; C -0.89 -2.49 2.52; C -2.80 -0.47 2.30; C 2.62 0.74 2.48; C 1.84 -1.88 2.63; C 0.69 2.76 2.68; C -2.05 2.15 2.68; C -3.20 -1.81 2.09; C -2.23 -2.81 2.24; C 0.07 -3.50 2.39; C 1.44 -3.20 2.40; C 3.01 2.07 2.23; C 3.60 -0.25 2.31; C 3.20 -1.59 2.37; C 2.03 3.06 2.31; C -3.79 0.52 2.17; Mo -3.62 2.56 -0.11; Mo 3.62 -2.56 -0.12; Mo 0.01 -3.86 -2.26; Mo -0.02 3.86 -2.27; Mo 3.62 1.26 -2.32; Mo -3.63 -1.27 -2.33; Mo 0.00 0.00 -4.52; C -3.40 1.85 2.34; C -0.28 3.77 2.62; C -1.65 3.48 2.62; Mo 4.54 2.53 -0.18; Mo 0.91 5.13 -0.06; Mo -4.56 -2.52 -0.18; Mo 2.70 3.85 -2.29; Mo -2.72 -3.86 -2.27; Mo 4.54 -1.29 -2.31; Mo -4.54 1.30 -2.31; Mo 2.72 -3.85 -2.32; Mo -2.74 3.86 -2.31; C 2.39 -4.20 2.12; Mo 2.72 -0.01 -4.53; Mo -0.92 2.57 -4.52; Mo 0.91 -2.57 -4.53; Mo -2.73 0.00 -4.53; C -0.34 -4.84 2.25; C 4.19 -2.58 2.15; C -2.65 -4.16 2.22; C 4.40 2.38 2.06; C 4.99 0.05 2.11; C -4.59 -2.13 2.05; Mo 1.81 2.56 -4.52; Mo -1.81 -2.57 -4.51; Mo -1.81 5.21 -0.11; Mo 1.83 -5.21 -0.15; C -5.19 0.21 2.05; C 0.12 5.08 2.33; C -4.39 2.84 2.19; C -2.60 4.47 2.32; C 3.79 -3.92 2.03; C -0.48 0.17 5.85; C 5.40 1.38 1.98; C 0.52 -0.83 5.93; C -1.87 -0.14 5.78; C -0.08 1.50 5.92; C -3.99 4.18 2.17; C 1.92 -0.54 5.84; C 0.12 -2.17 5.82; C -2.27 -1.48 5.61; C 2.00 -5.54 2.10; C 0.62 -5.86 2.12; C 2.31 0.79 5.80; C 1.32 1.80 5.91; Mo 3.62 -2.56 -4.51; Mo -3.63 2.56 -4.51; C -1.28 -2.46 5.74; C -2.85 0.85 5.66; C -1.07 2.51 5.81; C 2.89 -1.55 5.66; C -2.20 5.80 2.20; C -3.62 -1.77 5.24; C 1.12 -3.16 5.74; C -2.45 2.19 5.80; C 2.50 -2.87 5.56; C -4.19 0.55 5.29; Mo 4.52 -5.09 -0.19; C 1.72 3.13 5.81; Mo -4.52 5.11 -0.16; C -4.58 -0.77 5.08; Mo 0.90 5.13 -4.51; Mo 4.52 2.56 -4.53; Mo -4.53 -2.57 -4.53; Mo -0.92 -1.29 -6.73; Mo 0.91 1.27 -6.74; C 3.70 1.11 5.75; C -0.67 3.84 5.81; C -1.68 -3.80 5.71; Mo -1.81 5.13 -4.52; Mo 1.80 -5.14 -4.52; Mo -1.83 1.28 -6.73; Mo -5.45 0.00 -4.54; Mo 1.81 -1.29 -6.74; C 4.26 -1.24 5.62; C 0.73 4.13 5.88; C -4.02 -3.10 5.22; C 0.71 -4.50 5.71; C 4.66 0.10 5.63; C 4.10 2.45 5.57; C -3.41 3.21 5.65; C 3.11 3.44 5.69; C 3.45 -3.87 5.26; C 2.98 -6.55 1.95; C -0.69 -4.80 5.79; C -1.64 4.85 5.61; Mo -3.63 6.41 -2.34; Mo 3.62 -6.42 -2.35; Mo 0.00 3.84 -6.73; Mo -0.01 -3.85 -6.74; Mo -3.63 -1.29 -6.74; Mo 3.62 1.27 -6.75; C -3.18 6.81 2.02; C -3.01 4.55 5.58; C 4.39 -6.25 1.94; C 5.21 -2.26 5.53; C 3.05 -5.20 5.20; C 1.70 -5.49 5.54; C 4.82 -3.57 5.27; C 5.44 2.75 5.20; Mo -0.28 0.37 8.09; Mo -4.55 5.13 -4.53; Mo 4.53 -1.29 -6.75; Mo 2.72 3.85 -6.75; Mo -2.74 3.85 -6.74; Mo 2.72 -3.85 -6.75; Mo -2.73 -3.86 -6.74; Mo -4.55 1.28 -6.74; C -1.24 6.17 5.50; Mo 0.62 -2.18 8.07; Mo 2.40 0.44 8.07; Mo -3.02 0.43 8.00; Mo -2.14 -2.14 8.03; Mo -1.17 2.94 8.06; Mo 1.53 2.99 8.08; C -3.96 5.56 5.47; Mo 3.34 -2.13 7.99; Mo 0.00 -0.01 -8.93; C 4.01 -6.19 5.04; Mo -0.91 2.56 -8.92; C -3.57 6.87 5.19; Mo -2.75 -0.02 -8.95; Mo -3.91 2.96 7.98; Mo 0.89 -2.57 -8.96; Mo 2.72 -0.01 -8.99; Mo -1.20 -4.72 8.06; Mo 1.55 -4.74 8.01; Mo 5.14 0.42 7.97; Mo -1.82 -2.58 -8.96; Mo 1.83 2.57 -8.96; Mo 4.26 2.95 7.98; Mo -4.82 -2.15 8.06; Mo -2.11 5.52 7.98; Mo 3.62 -6.42 -6.75; Mo -3.64 6.42 -6.75; Mo -3.66 2.55 -8.96; Mo 3.60 -2.58 -8.99; Mo 4.25 -4.73 8.05; Mo 0.92 5.13 -8.97; Mo -4.54 -2.59 -8.97; Mo 4.55 2.56 -9.00; Mo -1.82 5.12 -8.93; Mo 1.81 -5.13 -8.98; Mo -5.46 -0.02 -8.97; Mo -4.55 5.13 -9.00"}, "notes_on_the_results": {"doubts": ["In RPBE+D4, at the interface, the program questioned a state or an energy (dispersion_reference_change)."]}, "run_times": ["r²SCAN+rVV10 stresses of the perfect crystal, for its lattice, in the DFT code (1 atoms): 11 s on 16 vCPUs (AMD EPYC).", "relaxations with the learned potential PET-MAD, which propose the guest's sites, 3 runs (128 to 184 atoms): 176 to 435 s each on 16 vCPUs (AMD EPYC).", "r²SCAN+rVV10 relaxation, 18 runs (128 to 184 atoms): 197 to 2,688 s each on 8 vCPUs (AMD EPYC, AMD EPYC 9755, Intel Xeon).", "r²SCAN+rVV10 single point, with a search for lower electronic states, in the DFT code (128 atoms): 28 s on one H200.", "r²SCAN+rVV10 single point, with a search for lower electronic states, in the DFT code (128 atoms): 388 s on 16 vCPUs (AMD EPYC).", "rev-vdW-DF2 stresses of the perfect crystal, for its lattice, in the DFT code (1 atoms): 12 s on 16 vCPUs (AMD EPYC).", "rev-vdW-DF2 single point, with a search for lower electronic states, in the DFT code, 2 runs (128 atoms): 169 to 175 s each on 16 vCPUs (AMD EPYC, Intel Xeon).", "RPBE+D4 stresses of the perfect crystal, for its lattice, in the DFT code (1 atoms): 9 s on 16 vCPUs (AMD EPYC).", "RPBE+D4 single point, with a search for lower electronic states, in the DFT code, 2 runs (128 atoms): 299 to 310 s each on 16 vCPUs (Intel Xeon).", "r²SCAN+rVV10 single point, with a search for lower electronic states, in the DFT code, 9 runs (184 to 185 atoms): 36 to 96 s each on one H100.", "rev-vdW-DF2 single point, with a search for lower electronic states, in the DFT code, 5 runs (184 to 185 atoms): 24 to 39 s each on one H100.", "RPBE+D4 single point, with a search for lower electronic states, in the DFT code, 5 runs (184 to 185 atoms): 25 to 48 s each on one H100.", "r²SCAN+rVV10 relaxation, 7 runs (184 to 185 atoms): 20 to 63 s each on one H100.", "r²SCAN+rVV10 relaxation, 3 runs (184 to 185 atoms): 486 to 1,304 s each on 16 vCPUs (AMD EPYC, Intel Xeon)."]}